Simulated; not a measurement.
{"material": "amorphous SiO₂/largely crystalline HfO₂ with an oxide layer of Ce", "family": "dipole layers between amorphous silica and largely crystalline hafnia", "design": {"dopant": "Ce", "codopant": null, "share": 50}, "added_cations_1e14_per_cm2": {"Ce": 7.26}, "method": "Learned potentials made this structure. NEP89 quenched the two films, and PET-MAD relaxed them, and then, with every mass set to 25 u, melted the middle of the stack at 5000 K, held it at 3200 K for 4.5 ps, cooled it to 1400 K in 9 ps and then to 100 K, and relaxed it. r²SCAN at 500 eV (PAW, Γ point, dipole correction) then relaxed it for up to 12 steps, towards 0.12 eV/Å. Atoms tagged 0 stayed where the potentials put them, and those tagged 2 moved as one body. The undoped stacks' and crystalline oxides' values were calculated beforehand in the DFT code, with the same PAW files. A threshold shift is the vacuum step of a blank, which is the same stack with a layer of HfO₂, less this stack's.", "check_against_measurements": "This method missed its check: for six elements, differences between mean shifts were 0.32 V off, where 0.25 was allowed and predicting no change gives 0.44. That supports a large change's direction, and not its size. The other quantities are unchecked. No measured shift was compared for Ce.", "limits": "There is no silicon channel, gate metal or fixed charge, and the layer was put at the interface by hand. The potentials have no explicit long-range electrostatics. PET-MAD's energies favour large dipoles more than r²SCAN's do, so it probably exaggerates differences between layers. The slab's free faces can set its gap. The melt's height is fixed by an assumed volume for each oxide, which the added thickness mostly repeats.", "note": "This is one small glass. Its step scatters from glass to glass by 0.6 to 1.2 V, depending on the layer, so only the mean of many is a prediction. A state's shares are as the DFT code divides it among the atoms, and another division would give other shares.", "zero_of_the_shifts": "The blank only adds HfO₂ to HfO₂, which should shift nothing, yet its vacuum step lies 0.26 ± 0.05 V from that of the stack with no layer, for an unknown cause. So the zero of these shifts is unsure by about that much, and those from the blank were mostly more negative than the measured ones.", "threshold_shift_of_all_cells_V": {"mean": -0.481, "standard_error": 0.057, "cells": 124, "mean_from_the_stack_with_no_layer": -0.22}, "r2SCAN": {"vacuum_step_hafnia_less_silica_eV": -1.252, "slab_gap_eV": 1.471, "highest_filled_state_shares": {"Si": 0.01, "O": 0.95, "Hf": 0.04, "Ce": 0.01}, "lowest_empty_state_shares": {"Si": 0.0, "O": 0.04, "Hf": 0.0, "Ce": 0.96}, "threshold_shift_V": -0.274, "largest_force_left_eV_per_angstrom": 0.12, "dopants": {"Ce": {"effective_coordination_number": 4.86, "oxygen_bond_angstrom": 2.227, "share_of_its_oxygens_on_Si": 0.37, "share_of_its_oxygens_on_Hf": 0.57}}, "Si_O_Si_bridges": 40, "oxygens_on_one_Si": 16, "O_O_bonds": 0}, "structure_from_the_learned_potentials": {"cell_angstrom": [10.5, 10.5, 30.0], "elements": "Si Si O O Si O Si O Si Si O O O O O O Si O O Si O O Si O O O O O Si O O O O Si O O Si Si O O Si O Si Si O O Si Si O O O O O O Si O O O O O O O Si O O Si O Si Si O O Si O O O Hf Hf O Hf Hf O Hf Hf O O O O O O Hf O O O O O O O O O Hf Hf O O O Hf Hf O O O Hf O O O O Hf O Hf O O Hf Hf O Hf Hf Hf Hf O O O O O Hf O Hf O O O O O Hf O O O Hf O O Ce O O O Ce O Ce O Ce O O Ce O O Ce O Ce O Ce O O O", "tags": "101011110001111000100001101100000001100111100011101010011100011000010001112212221112122122111221222121121112122221211122121121211122221121211122111111111111111111111111", "positions_angstrom": [[0.002, 5.086, 11.297], [3.743, 7.962, 6.521], [2.525, 7.46, 13.449], [6.683, 7.696, 8.416], [10.309, 7.273, 15.909], [1.364, 7.984, 9.769], [8.106, 2.761, 15.135], [2.713, 5.621, 9.576], [7.82, 4.75, 7.574], [2.595, 2.684, 7.851], [5.491, 1.182, 6.688], [8.921, 7.542, 16.662], [9.934, 6.44, 14.502], [1.336, 0.851, 16.001], [4.054, 1.459, 10.647], [7.615, 5.301, 9.093], [2.109, 6.927, 8.831], [10.08, 1.79, 8.687], [6.264, 6.701, 10.906], [6.416, 6.373, 9.301], [4.412, 10.348, 8.65], [3.906, 3.559, 8.17], [4.159, 0.345, 7.113], [7.515, 6.412, 13.326], [7.414, 2.829, 16.613], [9.396, 4.462, 7.411], [5.723, 2.242, 12.384], [0.84, 10.073, 13.13], [6.806, 7.455, 6.804], [1.114, 6.364, 7.699], [6.284, 1.548, 9.184], [2.072, 2.208, 9.287], [2.573, 7.153, 5.669], [4.028, 4.717, 9.291], [5.128, 5.672, 8.638], [0.128, 3.742, 10.374], [10.243, 7.941, 9.9], [6.64, 1.864, 7.619], [7.368, 5.939, 6.549], [3.378, 3.068, 12.815], [6.388, 1.788, 17.35], [1.399, 5.31, 12.072], [10.329, 10.37, 11.914], [9.496, 8.738, 6.876], [3.752, 9.564, 6.221], [1.523, 3.654, 7.177], [6.182, 6.942, 12.534], [0.549, 2.244, 9.893], [4.518, 4.085, 10.693], [0.493, 5.216, 5.481], [0.508, 8.805, 15.696], [6.892, 3.44, 7.341], [9.388, 4.8, 12.451], [9.544, 8.254, 8.438], [1.056, 6.641, 6.107], [9.977, 6.423, 10.465], [9.876, 9.125, 10.946], [0.367, 1.139, 11.053], [3.296, 7.754, 8.086], [2.926, 1.389, 6.96], [8.011, 1.134, 7.221], [1.868, 3.825, 15.247], [4.402, 2.727, 11.592], [10.473, 7.84, 5.924], [5.292, 7.533, 6.189], [9.605, 1.288, 7.193], [10.063, 10.273, 6.811], [5.173, 0.584, 9.866], [0.107, 3.94, 6.473], [7.954, 8.522, 6.334], [10.096, 2.412, 6.085], [8.804, 5.532, 13.76], [0.723, 2.331, 20.885], [0.571, 9.292, 20.921], [1.941, 4.019, 22.702], [8.66, 0.518, 24.084], [10.277, 0.159, 14.782], [4.659, 7.524, 22.508], [3.414, 0.52, 24.093], [6.075, 2.27, 22.983], [8.809, 6.776, 19.909], [5.198, 9.368, 17.564], [1.481, 9.925, 17.485], [9.911, 4.022, 22.497], [8.671, 1.824, 20.346], [9.91, 0.521, 22.501], [4.71, 2.274, 24.46], [5.026, 0.159, 19.211], [4.66, 0.524, 22.506], [0.827, 5.77, 22.983], [3.286, 9.175, 16.908], [0.656, 5.595, 20.813], [4.636, 0.131, 13.856], [9.909, 7.522, 22.498], [1.94, 7.522, 22.703], [10.188, 0.586, 18.044], [9.958, 2.273, 24.458], [7.518, 9.271, 24.507], [7.517, 5.766, 24.512], [8.794, 9.428, 17.585], [6.075, 9.27, 22.985], [4.94, 6.234, 13.329], [0.118, 8.61, 18.326], [2.267, 2.271, 24.519], [0.18, 7.535, 20.059], [7.065, 0.549, 20.156], [3.316, 2.615, 20.332], [2.268, 9.271, 24.518], [4.896, 7.888, 19.016], [3.412, 7.52, 24.095], [7.189, 0.52, 22.692], [4.66, 4.028, 22.508], [1.94, 0.52, 22.705], [3.264, 9.179, 20.979], [0.827, 2.27, 22.987], [8.638, 10.152, 15.728], [2.726, 6.091, 17.546], [6.006, 2.138, 20.909], [9.959, 9.267, 24.458], [8.664, 7.517, 24.084], [10.331, 0.567, 20.092], [7.516, 2.268, 24.506], [3.592, 0.544, 20.488], [3.802, 7.345, 20.535], [0.826, 9.27, 22.986], [1.81, 3.938, 20.057], [7.19, 4.02, 22.693], [7.286, 4.342, 19.396], [5.854, 6.169, 20.8], [6.366, 9.247, 20.947], [7.186, 7.518, 22.7], [3.412, 4.02, 24.094], [9.958, 5.768, 24.455], [8.663, 4.018, 24.082], [8.184, 4.382, 14.769], [2.141, 7.234, 19.159], [4.709, 5.771, 24.47], [0.01, 3.695, 18.74], [2.266, 5.771, 24.514], [7.0, 7.636, 19.949], [9.016, 0.266, 12.839], [3.334, 5.306, 20.369], [4.711, 9.273, 24.464], [6.072, 5.768, 22.991], [5.389, 2.717, 18.178], [2.355, 4.211, 18.074], [0.763, 3.074, 16.715], [6.005, 10.161, 10.873], [7.096, 1.81, 14.329], [8.677, 9.738, 19.837], [3.904, 8.452, 14.421], [4.8, 5.538, 17.717], [5.144, 3.993, 19.847], [7.324, 0.705, 18.135], [9.009, 4.065, 20.288], [5.43, 0.783, 16.462], [9.646, 2.215, 15.151], [4.63, 2.083, 14.568], [0.899, 6.318, 16.671], [4.925, 4.051, 15.062], [5.73, 5.854, 15.934], [5.549, 8.086, 15.905], [2.788, 5.25, 13.653], [1.99, 0.389, 19.189], [6.73, 0.128, 12.787], [7.038, 8.548, 18.136], [6.003, 8.492, 12.981], [3.495, 6.391, 15.646]]}, "structure_after_r2SCAN": {"cell_angstrom": [10.5, 10.5, 30.0], "elements": "Si Si O O Si O Si O Si Si O O O O O O Si O O Si O O Si O O O O O Si O O O O Si O O Si Si O O Si O Si Si O O Si Si O O O O O O Si O O O O O O O Si O O Si O Si Si O O Si O O O Hf Hf O Hf Hf O Hf Hf O O O O O O Hf O O O O O O O O O Hf Hf O O O Hf Hf O O O Hf O O O O Hf O Hf O O Hf Hf O Hf Hf Hf Hf O O O O O Hf O Hf O O O O O Hf O O O Hf O O Ce O O O Ce O Ce O Ce O O Ce O O Ce O Ce O Ce O O O", "tags": "101011110001111000100001101100000001100111100011101010011100011000010001112212221112122122111221222121121112122221211122121121211122221121211122111111111111111111111111", "positions_angstrom": [[-0.085, 5.051, 11.238], [3.743, 7.962, 6.521], [2.466, 7.354, 13.379], [6.683, 7.696, 8.416], [10.34, 7.067, 15.763], [1.359, 7.968, 9.783], [8.147, 2.64, 15.048], [2.715, 5.622, 9.584], [7.82, 4.75, 7.574], [2.595, 2.684, 7.851], [5.491, 1.182, 6.688], [8.926, 7.283, 16.488], [9.972, 6.265, 14.337], [1.353, 0.671, 15.876], [4.052, 1.432, 10.629], [7.615, 5.301, 9.093], [2.109, 6.927, 8.831], [10.08, 1.79, 8.687], [6.274, 6.68, 10.907], [6.416, 6.373, 9.301], [4.412, 10.348, 8.65], [3.906, 3.559, 8.17], [4.159, 0.345, 7.113], [7.464, 6.349, 13.366], [7.565, 2.581, 16.562], [9.396, 4.462, 7.411], [5.616, 2.239, 12.445], [0.84, 10.0, 13.041], [6.806, 7.455, 6.804], [1.114, 6.364, 7.699], [6.284, 1.548, 9.184], [2.072, 2.208, 9.287], [2.573, 7.153, 5.669], [4.028, 4.717, 9.291], [5.128, 5.672, 8.638], [0.102, 3.738, 10.302], [10.236, 7.923, 9.882], [6.64, 1.864, 7.619], [7.368, 5.939, 6.549], [3.254, 3.047, 12.709], [6.395, 1.583, 17.133], [1.268, 5.237, 12.089], [10.309, 10.348, 11.854], [9.496, 8.738, 6.876], [3.752, 9.564, 6.221], [1.523, 3.654, 7.177], [6.163, 6.906, 12.52], [0.549, 2.238, 9.88], [4.529, 4.075, 10.684], [0.493, 5.216, 5.481], [0.494, 8.617, 15.56], [6.892, 3.44, 7.341], [9.228, 4.716, 12.305], [9.544, 8.254, 8.438], [1.056, 6.641, 6.107], [9.941, 6.412, 10.436], [9.835, 9.114, 10.898], [0.353, 1.145, 11.047], [3.296, 7.754, 8.086], [2.926, 1.389, 6.96], [8.011, 1.134, 7.221], [2.15, 3.503, 15.145], [4.356, 2.713, 11.56], [10.473, 7.84, 5.924], [5.292, 7.533, 6.189], [9.605, 1.288, 7.193], [10.063, 10.273, 6.811], [5.186, 0.573, 9.86], [0.107, 3.94, 6.473], [7.954, 8.522, 6.334], [10.096, 2.412, 6.085], [8.758, 5.416, 13.671], [0.666, 2.138, 20.671], [0.518, 9.108, 20.717], [1.897, 3.83, 22.484], [8.617, 0.328, 23.866], [10.24, 0.011, 14.679], [4.615, 7.334, 22.29], [3.37, 0.331, 23.875], [6.031, 2.08, 22.765], [8.778, 6.574, 19.716], [5.213, 9.246, 17.417], [1.456, 9.689, 17.335], [9.868, 3.833, 22.28], [8.622, 1.616, 20.075], [9.866, 0.332, 22.284], [4.666, 2.084, 24.242], [4.943, -0.0, 19.064], [4.616, 0.334, 22.288], [0.784, 5.581, 22.766], [3.298, 9.105, 16.708], [0.626, 5.391, 20.595], [4.498, 0.079, 13.751], [9.865, 7.332, 22.281], [1.896, 7.333, 22.486], [10.127, 0.34, 17.808], [9.914, 2.083, 24.24], [7.474, 9.082, 24.29], [7.474, 5.576, 24.295], [8.748, 9.173, 17.397], [6.031, 9.081, 22.768], [4.909, 6.207, 13.291], [0.065, 8.393, 18.157], [2.223, 2.081, 24.301], [0.134, 7.339, 19.892], [6.992, 0.344, 19.982], [3.294, 2.438, 20.151], [2.224, 9.081, 24.3], [4.796, 7.729, 18.788], [3.368, 7.331, 23.877], [7.146, 0.33, 22.474], [4.616, 3.838, 22.29], [1.896, 0.331, 22.487], [3.192, 8.999, 20.804], [0.783, 2.08, 22.769], [8.586, 9.939, 15.546], [2.787, 5.901, 17.455], [6.013, 1.982, 20.692], [9.915, 9.077, 24.24], [8.62, 7.327, 23.867], [10.274, 0.356, 19.874], [7.473, 2.078, 24.289], [3.496, 0.363, 20.331], [3.762, 7.186, 20.339], [0.782, 9.08, 22.769], [1.785, 3.738, 19.875], [7.146, 3.831, 22.475], [7.289, 4.212, 19.166], [5.812, 5.972, 20.59], [6.309, 9.034, 20.728], [7.143, 7.329, 22.482], [3.368, 3.83, 23.876], [9.915, 5.578, 24.237], [8.619, 3.828, 23.865], [8.197, 4.263, 14.706], [2.096, 7.108, 18.966], [4.666, 5.582, 24.252], [0.038, 3.453, 18.52], [2.223, 5.581, 24.296], [6.972, 7.411, 19.761], [9.0, 0.212, 12.79], [3.297, 5.151, 20.061], [4.668, 9.083, 24.246], [6.029, 5.578, 22.773], [5.403, 2.541, 17.934], [2.375, 3.995, 17.891], [0.851, 2.837, 16.569], [6.033, 10.158, 10.862], [7.094, 1.741, 14.252], [8.617, 9.533, 19.63], [3.841, 8.432, 14.322], [4.828, 5.356, 17.575], [5.13, 3.818, 19.624], [7.191, 0.382, 17.925], [8.983, 3.828, 20.063], [5.407, 0.645, 16.217], [9.689, 2.09, 14.999], [4.389, 2.047, 14.514], [0.961, 6.1, 16.469], [5.026, 3.968, 14.941], [5.763, 5.785, 15.774], [5.527, 8.014, 15.722], [2.72, 5.202, 13.604], [1.907, 0.22, 19.009], [6.682, 0.102, 12.817], [6.996, 8.26, 17.933], [5.998, 8.46, 12.94], [3.514, 6.292, 15.566]]}, "run_times": ["melt and quench of 2 cells with the learned potential PET-MAD, 64 runs (168 atoms): 2,114 to 5,692 s each on 4 vCPUs (AMD EPYC, Intel Xeon).", "r²SCAN relaxation, 128 runs (168 atoms): 595 to 18,327 s each on 16 vCPUs (AMD EPYC, Intel Xeon).", "HSE06 single point, 4 runs (168 atoms): 548 to 1,435 s each on 16 vCPUs (AMD EPYC, Intel Xeon)."]}